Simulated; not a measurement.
{"formula": "Li5V(PO4)2F2", "space_group": "P2_1/c", "property": "band gap and magnetic moments under pressure", "method": {"name": "r²SCAN+U (U = 1 eV on V), from cells of slightly less and more volume with the shape and atoms relaxed, at 0 K", "program": "dft", "known_error": "In our tests of r²SCAN on nine mostly stiff crystals without moments, the gap's dE/d ln V was on average 1.0 eV from the measured one and its dE/dP 7 meV per GPa, though a soft crystal's error per GPa can be many times that, and those tests say nothing of a magnet's slopes."}, "notes": ["The remaining notes are on the crystal's structure and ground state.", "In our tests on oxides, the gap in r²SCAN with a U missed measured ones by 0.5 eV on average, and was about as often too wide as too narrow.", "r²SCAN+U can choose the wrong magnetic order, or give one to a crystal that really has none."], "caution": "Some of these results are doubtful; see the notes after them.", "values": {"gap_slope_with_pressure_meV_per_GPa": -0.4, "gap_slope_with_log_volume_eV": 0.04, "least_direct_gap_slope_with_log_volume_eV": 0.03, "log_moment_slope_with_log_volume": 0.05, "hydrostatic_bulk_modulus_GPa": 83.9}, "structure": {"cell": {"a": 6.362, "b": 10.755, "c": 10.357, "beta": 89.95}, "sites": [["Li", "2a", 0, 0, 0], ["Li", "2c", 0, 0, 0.5], ["Li", "4e", 0.0095, 0.166, 0.2689], ["Li", "4e", 0.2408, 0.0825, 0.7724], ["Li", "4e", 0.2446, 0.7237, 0.0258], ["Li", "4e", 0.4628, 0.6629, 0.2556], ["V", "2b", 0.5, 0, 0], ["V", "2d", 0.5, 0, 0.5], ["P", "4e", 0.2405, 0.5792, 0.7443], ["P", "4e", 0.248, 0.2448, 0.5237], ["O", "4e", 0.0454, 0.5122, 0.6951], ["O", "4e", 0.053, 0.1836, 0.4679], ["O", "4e", 0.2379, 0.7181, 0.7159], ["O", "4e", 0.2572, 0.2441, 0.6719], ["O", "4e", 0.261, 0.1186, 0.9744], ["O", "4e", 0.2619, 0.5565, 0.8915], ["O", "4e", 0.4405, 0.5176, 0.6842], ["O", "4e", 0.4426, 0.1766, 0.4651], ["F", "4e", 0.2741, 0.5293, 0.133], ["F", "4e", 0.2889, 0.625, 0.4401]], "relaxed_in": "r²SCAN+U (U = 1 eV on V)", "starting_structure": "a measured one from the Crystallography Open Database"}, "ground_state": {"method": "r²SCAN+U", "program": "dft", "energy_above_hull_meV_per_atom": 5, "band_gap_eV": 1.96, "magnetic_order": "ferrimagnetic", "kind_of_order_is_decided_in_this_method": false}, "notes_on_the_results": {"notes": ["With 2% less and more volume (steps of 0.02 in ln V), and the shape and atoms relaxed, in the same magnetic order, the pressure changes by +1.77 and −1.59 GPa, which is a bulk modulus of 83.9 GPa. Each 1% of volume changes a by 0.31%, b by 0.30% and c by 0.39%, and the angles too.", "The r²SCAN+U gap changes by 0 meV when squeezed and by +2 meV when stretched, so dE/d ln V is 0.04 eV and dE/dP is −0.4 meV per GPa. The two sides differ, so that slope is rough.", "The gap stays direct, so the least direct gap has nearly the same slope.", "The integral of the spin density's size, which is 0.12 μB per atom, changes by −0.10% when squeezed and by +0.10% when stretched, so d ln m/d ln V is 0.05.", "A slope of under 1 eV in the volume is within the method's error, so even its sign is unsure.", "The remaining notes are on the crystal's structure and ground state.", "The magnetic order is undecided, since the lowest states are too close to rank with confidence. Its opposed V moments are equal, as in an antiferromagnet, and it counts as ferrimagnetic only because no symmetry relates their sites."]}, "run_times": {"this_property": ["r²SCAN+U relaxation in a fixed cell, 7 runs (72 atoms, 54 k-points, spin-polarised): from 1.9 min (2 steps) to 4.5 min (6 steps) on 16 vCPUs, summing to 24 min.", "r²SCAN+U single point with band energies, 3 runs (72 atoms, 54 k-points, spin-polarised): from 53 s (bands at 23 k-points) to 2.1 min (bands at 38 k-points) on 16 vCPUs, summing to 4.3 min.", "Together these used 7.5 vCPU-hours."]}}